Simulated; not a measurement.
{"formula": "Ca2SnS4", "space_group": "Ama2", "property": "effective masses", "method": {"name": "r²SCAN+rVV10 without spin–orbit coupling or phonons, as the bare bands' conductivity masses, averaged over each edge's carriers at 300 K", "program": "The DFT code and BoltzTraP2 26.3.1", "known_error": "In our tests against HSE06 with spin–orbit coupling, r²SCAN's mean masses were 8% off for the electrons of 12 semiconductors and 13% off for the holes of nine, which were mostly too light."}, "notes": ["A carrier's mass is the harmonic mean over directions.", "The distance to the next band is the least at one k-point, among the states within 0.1 eV of the edge.", "A density-of-states mass gives the effective density of states at 300 K, and can lie under the conductivity mass where a band isn't parabolic.", "Coordinates of k are in the reciprocal axes of the conventional cell.", "The remaining notes are on the crystal's structure and ground state.", "The gap in r²SCAN+rVV10 is typically 20 to 30% too narrow, by our tests."], "caution": "The crystal's structure or ground state is in some doubt; see the notes after the results.", "values": {"electron_mass_mₑ": 0.83, "electron_masses_by_direction_mₑ": {"along c": 0.65, "along a": 0.89, "along b": 1.0}, "electron_density_of_states_mass_mₑ": 0.7, "effective_density_of_conduction_states_at_300_K_per_cm3": 1.5e+19, "conduction_bottom_at": "Γ", "distance_to_the_next_conduction_band_eV": 0.19, "hole_mass_mₑ": 1.4, "hole_masses_by_direction_mₑ": {"along b": 1.0, "along a": 1.1, "along c": 3.7}, "hole_density_of_states_mass_mₑ": 3.0, "effective_density_of_valence_states_at_300_K_per_cm3": 1.3e+20, "valence_top_at": "near k = (0.33, 0, 0)", "distance_to_the_next_valence_band_eV": 0.0}, "structure": {"cell": {"a": 9.669, "b": 10.031, "c": 6.977}, "sites": [["Ca", "4a", 0, 0, 0], ["Ca", "4b", 0.25, 0.1918, 0.4616], ["Sn", "4b", 0.25, 0.2766, 0.9738], ["S", "4b", 0.25, 0.0643, 0.8066], ["S", "4b", 0.25, 0.445, 0.734], ["S", "8c", 0.052, 0.2665, 0.1779]], "relaxed_in": "r²SCAN+rVV10", "starting_structure": "a calculated one from the Alexandria database"}, "ground_state": {"method": "r²SCAN+rVV10", "program": "dft", "energy_above_hull_meV_per_atom": 79, "magnetic_order": "none"}, "notes_on_the_results": {"notes": ["The remaining notes are on the crystal's structure and ground state.", "Another structure of this formula, one from the Materials Project in space group Pbam, lies 62 meV per atom below the crystal.", "Another structure of this formula, one from the Materials Project in space group Pnma, lies 57 meV per atom below the crystal."]}, "run_times": {"this_property": ["r²SCAN+rVV10 single point with band energies, 6 runs (14 atoms, 32 k-points): from 9 s (bands at 32 k-points) to 54 s (bands at 320 k-points) on 16 vCPUs, summing to 2.6 min.", "r²SCAN+rVV10 single point with band energies (14 atoms, 32 k-points, bands at 1 k-point): 16 s on 4 vCPUs (Intel Xeon).", "BoltzTraP2, band interpolation and Boltzmann transport (14 atoms, 7 bands, 516 irreducible k-points): 12 s on 4 vCPUs (AMD EPYC).", "Together these used 43 vCPU-minutes."]}}